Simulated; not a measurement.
{"formula": "Rb3AuH4", "space_group": "Pmmn", "property": "refractive index and optical absorption", "method": {"name": "r²SCAN by independent particles, moved to HSE06's gap, without excitons, local fields, phonons or spin–orbit coupling", "program": "dft", "known_error": "In our tests on 54 crystals with direct gaps over 1.2 eV, it missed the refractive index measured below the gap by 3% on average, while Abbe numbers were about a quarter too high, and absorption near the edge was often only half the measured."}, "notes": ["If p, d or f levels of Au form a band edge, spin–orbit coupling mixes them, which can brighten a weak or forbidden transition, though not one that parity forbids, and can shrink the spread between polarisations.", "The onsets share the error of HSE06's gap. In our tests on 150 semiconductors to which it gave 1 to 4 eV, HSE06 missed the measured gap by 0.3 eV on average, and was up to about 1 eV too narrow in ionic ones.", "Coordinates of k are in the reciprocal axes of the conventional cell.", "The remaining notes are on the crystal's structure and ground state.", "The gap in r²SCAN is typically 20 to 30% too narrow, by our tests."], "values": {"refractive_index_at_long_wavelengths": 1.96, "electronic_permittivity": 3.85, "refractive_index_at_589_nm": 2.09, "refractive_index_at_589_nm_by_polarisation": {"along a": 2.14, "along b": 2.0, "along c": 2.13}, "birefringence_at_long_wavelengths": 0.079, "birefringence_at_589_nm": 0.134, "abbe_number": 8.7, "onset_of_direct_absorption_at_1_per_μm_eV": 3.02, "onset_above_band_gap_eV": 0.18, "onset_of_direct_absorption_at_10_per_μm_eV": 3.29, "direct_absorption_at_589_nm_per_μm": 0, "efficiency_of_an_ideal_solar_cell_0.5_μm_thick_by_direct_absorption_percent": 4.5}, "structure": {"origin_choice": 2, "cell": {"a": 6.034, "b": 9.015, "c": 6.187}, "sites": [["Rb", "2a", 0.25, 0.25, 0.1383], ["Rb", "4e", 0.25, -0.0012, 0.6884], ["Au", "2b", 0.25, 0.75, 0.2476], ["H", "4e", 0.25, 0.5706, 0.1623], ["H", "4f", 0.5221, 0.25, 0.5443]], "relaxed_in": "r²SCAN", "starting_structure": "a calculated one from the Alexandria database"}, "ground_state": {"method": "r²SCAN", "program": "dft", "energy_above_hull_meV_per_atom": 34, "magnetic_order": "none"}, "notes_on_the_results": {"notes": ["Every transition is moved up by 0.51 eV, which makes the least direct gap 2.89 eV, as in HSE06. The band gap in HSE06 is 2.84 eV, and without phonons nothing is absorbed between the two.", "The transition across r²SCAN's least direct gap, at a point near k = (0, 0, 0.18), is weak: its Kane energy 2|p|²/m is 0.59 eV, as a mean over polarisations (1.8 along a, 0.00 along b and 0.00 along c). The first transition at that point whose mean Kane energy is 1 eV or more lies 0.29 eV higher.", "Some polarisation reaches 1 per μm at 2.91 eV, and at 3.25 eV all of them do, a spread of 0.34 eV. By axis, it is first reached at 2.91 eV along a, 3.25 eV along b and 3.13 eV along c.", "Up to 10 eV, the mean ε₂, smoothed by 0.1 eV, has peaks of 5.0 at 4.6 eV and 1.9 at 8.8 eV.", "Sunlight (AM1.5G) offers 2.8 mA/cm² above the band gap of 2.84 eV, of which a film 500 nm thick on a mirror, with no reflection at its front, absorbs 1.9 by direct transitions. With only the radiative loss of a perfect absorber with that gap, a film's efficiency would be 4.5%."]}, "run_times": {"this_property": ["HSE06 single point with band energies (16 atoms, 36 k-points, bands at 10 k-points): 26 s on 16 vCPUs (Intel Xeon).", "r²SCAN single point with independent-particle optics (16 atoms, 75 k-points, 114 bands, k·p interpolation between the k-points): 78 s on 4 vCPUs (Intel Xeon).", "r²SCAN single point with independent-particle optics (16 atoms, 75 k-points, 1 k-point for the optics, 27 empty bands): 36 s on 4 vCPUs (Intel Xeon).", "Together these used 15 vCPU-minutes."]}}